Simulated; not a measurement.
{"formula": "NbPdTe5", "space_group": "Pnma", "property": "orbital make-up of the electronic states", "method": {"name": "r²SCAN+rVV10, with Löwdin's projections of the states", "program": "our DFT code", "known_error": "In our tests on 61 crystals, our DFT code and VASP agreed within 0.05 eV on a centre and 1 point on a share nine times in ten, but another choice of orbitals often changes a share by 10 to 60% of itself, and typically moves a centre by 0.1 eV, or by 0.3 for an early metal's d and 0.7 for a metal's p."}, "notes": ["Our DFT code projects the states on free atoms' orbitals, made orthogonal by Löwdin's method, and our own script averages over energy, so counts and shares are approximate.", "A shell's centre is the mean energy of the middle 80% of its filled states, over all its element's atoms, and its marks are the means around their 10% and 90% points. Its count includes its share of the bonds, so a formally empty shell has one too.", "Energies are from the Fermi level, and states are counted down to −12 eV, or −17 for Nb 4d, Te 5s and Te 5p. A shell may have gaps between its marks, so its centre is a mean and needn't be a level. Weight in a distant band can pull a mark far out, and the centre too.", "Densities of states are of both spins, and are converged to about 5%, except beside narrow peaks and in dips. Those at the Fermi level are averaged over about 0.1 eV, so beside a steep edge they take in its tail.", "The rest of the states lies in shells that aren't named, such as most elements' outer s, or in no orbital, as between the atoms. Most metals' empty p shells aren't projected on, so their neighbours' counts and shares take in part of that weight.", "These states are calculated without spin–orbit coupling, which would split Te 5p."], "values": {"filled_shells": {"Pd 4d": {"electrons_per_atom": 9.2, "centre_eV": -3.73, "lower_mark_eV": -5.3, "upper_mark_eV": -2.0}, "Nb 4d": {"electrons_per_atom": 4.3, "centre_eV": -2.76, "lower_mark_eV": null, "upper_mark_eV": -0.9}, "Te 5s": {"electrons_per_atom": 1.8, "centre_eV": -11.45, "lower_mark_eV": -12.7, "upper_mark_eV": -7.0}, "Te 5p": {"electrons_per_atom": 4.1, "centre_eV": -3.13, "lower_mark_eV": -5.5, "upper_mark_eV": -0.9}}, "states_at_the_fermi_level_per_eV_per_atom": 0.28, "mean_states_per_eV_per_atom_in_ranges_from_the_fermi_level": {"−1.5 to 0 eV": 0.54, "−0.3 to 0 eV": 0.29, "0 to 0.3 eV": 0.31, "0 to 1.5 eV": 0.46}, "shares_at_the_fermi_level_percent": {"Te 5p": 72, "Nb 4d": 14, "Pd 4d": 7, "Te 5s": 3, "the rest": 4}, "states_at_the_fermi_level_per_eV_per_atom_of_its_element": {"Pd 4d": 0.13, "Nb 4d": 0.28, "Te 5s": 0.01, "Te 5p": 0.28}}, "structure": {"cell": {"a": 15.628, "b": 3.751, "c": 13.169}, "sites": [["Pd", "4c", 0.0896, 0.25, 0.2432], ["Nb", "4c", 0.1602, 0.25, 0.7482], ["Te", "4c", 0.2358, 0.25, 0.3545], ["Te", "4c", 0.3245, 0.25, 0.6371], ["Te", "4c", 0.3434, 0.25, 0.0857], ["Te", "4c", 0.4409, 0.25, 0.3632], ["Te", "4c", 0.4939, 0.25, 0.8502]], "relaxed_in": "r²SCAN+rVV10", "starting_structure": "a calculated one from the Materials Project"}, "ground_state": {"method": "r²SCAN+rVV10", "program": "our DFT code", "energy_above_hull_meV_per_atom": 0, "magnetic_order": "none"}, "notes_on_the_results": {"notes": ["Part of Nb 4d lies far down, among the s bands, which pull its lower mark down to −7.8 eV, so that isn't given as a value.", "Within 1.5 eV of the Fermi level the density of states, per eV and atom and averaged over about 0.1 eV, is highest (0.90) at +1.40 eV. Within 1.5 eV of the Fermi level it is lowest (0.26) at −0.05 eV."]}, "run_times": {"this_property": ["Our DFT code, r²SCAN+rVV10 single point with density of states (28 atoms, 90 k-points, 450-point k-mesh for the density of states): 3.0 min on 16 vCPUs (AMD EPYC)."]}}